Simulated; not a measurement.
{"formula": "YBO2Te", "space_group": "Cmc2_1", "property": "band gap under pressure", "method": {"name": "r²SCAN, from cells of slightly less and more volume with the shape and atoms relaxed, at 0 K", "program": "dft", "known_error": "In our tests of r²SCAN on nine mostly stiff crystals without moments, the gap's dE/d ln V was on average 1.0 eV from the measured one and its dE/dP 7 meV per GPa, though a soft crystal's error per GPa can be many times that."}, "notes": ["The slopes leave out spin–orbit coupling, which can change them.", "The remaining notes are on the crystal's structure and ground state.", "The gap in r²SCAN is typically 20 to 30% too narrow, by our tests."], "structure": {"cell": {"a": 6.101, "b": 16.483, "c": 4.229}, "sites": [["Y", "4a", 0, 0.1783, 0], ["B", "4a", 0, 0.0403, 0.4151], ["O", "4a", 0, 0.0308, 0.0871], ["O", "4a", 0, 0.1164, 0.5153], ["Te", "4a", 0, 0.3227, 0.5057]], "relaxed_in": "r²SCAN", "starting_structure": "a guess, made by putting other elements into another crystal's structure, and relaxing or resizing it with learned potentials"}, "values": {"gap_slope_with_pressure_meV_per_GPa": -60.0, "gap_slope_with_log_volume_eV": 2.37, "least_direct_gap_slope_with_log_volume_eV": 2.69, "hydrostatic_bulk_modulus_GPa": 39.4}, "ground_state": {"method": "r²SCAN", "program": "dft", "energy_above_hull_meV_per_atom": 0, "band_gap_eV": 1.66, "band_gap_with_spin_orbit_eV": 1.58, "magnetic_order": "none"}, "notes_on_the_results": {"notes": ["With 2% less and more volume (steps of 0.02 in ln V), and the shape and atoms relaxed, the pressure changes by +0.80 and −0.77 GPa, which is a bulk modulus of 39.4 GPa. Each 1% of volume changes a by 0.27%, b by 0.60% and c by 0.13%.", "The r²SCAN gap changes by −47 meV when squeezed and by +48 meV when stretched, so dE/d ln V is 2.37 eV and dE/dP is −60.0 meV per GPa.", "The least direct gap changes by −54 meV when squeezed and by +53 meV when stretched, so its dE/d ln V is 2.69 eV and its dE/dP is −68.2 meV per GPa."]}, "run_times": {"this_property": ["r²SCAN relaxation in a fixed cell, 6 runs (10 atoms, 192 k-points): from 7 s (3 steps) to 20 s (6 steps) on 16 vCPUs (AMD EPYC), summing to 79 s.", "r²SCAN single point with band energies, 3 runs (10 atoms, 48 k-points, bands at 59 k-points): 15 to 18 s each on 4 vCPUs (AMD EPYC), summing to 49 s.", "Together these used 24 vCPU-minutes."]}}